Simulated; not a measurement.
{"formula": "Y2W3O12", "space_group": "Pbcn", "property": "relaxed structure and formation energy", "method": {"name": "r²SCAN", "program": "dft", "known_error": "On oxides and halides in our tests, it missed measured formation enthalpies by 0.07 eV per atom and volumes by 1% on average. Its competing phases and elements may have used any of our builds. Put on one zero, their energies agreed within 0.13 meV per atom in nine of ten, but about one magnetic run in fifty ended in another state."}, "notes": ["The values with spin–orbit coupling rest on a further run, with no atom moved. All the others leave it out.", "The hull is built from a list of measured and predicted phases of these elements, in the same method. Most of those were relaxed by a learned potential and then loosely by DFT, which in a few left the potential's cell as it was.", "In our tests the cohesive energies of 22 transition metals missed by 0.4 eV per atom on average, and a compound carries its elements' errors in proportion.", "A label such as W1 counts that element's sites, in the structure's order.", "The formation energy is relative to hcp Y (ferromagnetic in r²SCAN, unlike the real metal; the moments lower that metal by about 40 meV per Y atom), bcc W and O₂ molecules.", "A real form can lie above another if it is made at high pressure or temperature. DFT can also misrank two forms, as r²SCAN puts rutile above anatase, and hcp Co above bcc.", "In a wide-gap oxide of Ti, V, Nb, Ta, Mo or W, the gap in r²SCAN is typically 0 to 15% below the measured edge of absorption, by our tests."], "structure": {"cell": {"a": 14.05, "b": 10.05, "c": 10.158}, "sites": [["Y", "8d", 0.1179, 0.2508, 0.032], ["W", "4c", 0, 0.5256, 0.25], ["W", "8d", 0.143, 0.1085, 0.3844], ["O", "8d", 0.0329, 0.1802, 0.431], ["O", "8d", 0.0616, 0.3727, 0.8646], ["O", "8d", 0.0831, 0.4232, 0.1662], ["O", "8d", 0.139, 0.0658, 0.9121], ["O", "8d", 0.1627, 0.1394, 0.2145], ["O", "8d", 0.236, 0.18, 0.4794]], "relaxed_in": "r²SCAN", "before_relaxation": {"source": "a calculated one from the Materials Project", "space_group": "Pbcn", "cell": {"a": 14.47, "b": 10.309, "c": 10.4}, "sites": [["Y", "8d", 0.1166, 0.2503, 0.0312], ["W", "4c", 0, 0.5279, 0.25], ["W", "8d", 0.143, 0.111, 0.3883], ["O", "8d", 0.0354, 0.1801, 0.4392], ["O", "8d", 0.0644, 0.3715, 0.8585], ["O", "8d", 0.0785, 0.4268, 0.1614], ["O", "8d", 0.1405, 0.0611, 0.9149], ["O", "8d", 0.1584, 0.1432, 0.2199], ["O", "8d", 0.2358, 0.1817, 0.4792]]}}, "values": {"formation_energy_eV_per_atom": -2.849, "energy_above_hull_meV_per_atom": 17, "cohesive_energy_eV_per_atom": 6.74, "band_gap_eV": 5.09, "gap_is_direct": false, "least_direct_gap_eV": 5.15, "density_g_per_cm3": 4.27, "volume_Å3_per_atom": 21.09, "magnetic_order": "none", "formation_energy_with_spin_orbit_eV_per_atom": -2.84, "band_gap_with_spin_orbit_eV": 5.07, "least_direct_gap_with_spin_orbit_eV": 5.13, "dimensions_of_bonding": 3, "is_polar": false, "nearest_neighbours_Å": {"W–O": 1.77, "Y–O": 2.23}, "neighbours": {"Y": "6 O at 2.23 to 2.27 Å [YO₆ octahedron, angles 86 to 96°]", "W1 and W2": "4 O at 1.77 to 1.78 Å [WO₄ tetrahedron]", "O1, O2, O3, O4, O5 and O6": "1 W at 1.77 to 1.78 Å and 1 Y at 2.23 to 2.27 Å"}, "shortest_distances_of_other_pairs_Å": {"Y–W": 3.87}, "lowest_mixture_of_other_formulas": [{"formula": "Y2WO6", "space_group": "P2/c", "share_of_atoms": 0.529, "formation_energy_eV_per_atom": -3.321, "structure_is_from": "the Materials Project"}, {"formula": "WO3", "space_group": "Pbcn", "share_of_atoms": 0.471, "formation_energy_eV_per_atom": -2.313, "structure_is_from": "the Materials Project"}], "energy_above_that_mixture_meV_per_atom": -2}, "measured": ["Measured: density 4.4 g/cm³.", "Measured: formation enthalpy -4740 kJ/mol."], "notes_on_the_results": {"notes": ["DFT reaches this structure both by itself and after a learned potential has taken the relaxation's first steps. No distortion of lower symmetry was looked for, except any that an order of spins or orbitals brings, so the crystal may be unstable against one.", "Through its 6 O, Y shares corners with 6 W. Through its 4 O, each W shares corners with 4 Y.", "The crystal lies 17 meV per atom above another structure of this formula, one built by analogy in space group C2/c. That structure has a formation energy of −2.866 eV per atom and 13.5 Å³ per atom, and is listed with 34 atoms in its primitive cell. On its own mesh of k-points, that structure's gap is 4.2 eV in r²SCAN.", "The relaxed crystal is itself among the listed phases, one from the Materials Project, and the Materials Project or the COD lists a sample in its space group.", "No moments survive from a start with parallel spins.", "The band gap is indirect, from Γ to the zone-boundary point k = (0, 0.5, 0). The least direct gap lies at the zone-boundary point k = (0, 0.5, 0). Here k is in the reciprocal axes of the conventional cell."]}, "run_times": {"relaxation_and_ground_state": ["The learned potential PET-MAD, first guess at the structure, which DFT may not use (68 atoms): 31 s on 4 vCPUs (AMD EPYC).", "r²SCAN single point, 3 runs (68 atoms): from 33 s to 36 s (both of those: 8 k-points, spin-polarised) on 16 vCPUs (AMD EPYC), summing to 1.7 min.", "r²SCAN single point (68 atoms, 4 k-points): 30 s on 4 vCPUs (AMD EPYC).", "r²SCAN relaxation, 2 runs (68 atoms, 5 steps): 23 s (4 k-points) and 28 s (8 k-points) on 16 vCPUs (AMD EPYC).", "r²SCAN single point with band energies, 2 runs (68 atoms, 8 k-points): 35 s (bands at 16 k-points) and 50 s (bands at 33 k-points) on 16 vCPUs (AMD EPYC).", "r²SCAN+SOC single point with band energies (68 atoms, 4 k-points, bands at 11 k-points): 98 s on 16 vCPUs (AMD EPYC).", "Together these used 94 vCPU-minutes."]}}